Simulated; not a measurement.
{"formula": "CaPdCu2Ga4", "space_group": "R-3m", "property": "plasma frequency and Fermi velocity", "method": {"name": "r²SCAN", "program": "The DFT code and BoltzTraP2 26.3.1", "known_error": "In our tests on 28 metals, its plasma frequencies missed the measured ones by 13% in the median and were mostly too high, most of all in the magnets Fe and FeSn, at 1.7 and 2.6 times the measured."}, "notes": ["BoltzTraP2 interpolated the bands from 512 irreducible k-points. The sums over the Fermi surface are at 300 K, without spin–orbit coupling. The plasma frequency is Drude's, unscreened. All electrons are taken to have one mean free path λ, which isn't calculated. Correlations that make electrons heavier are left out."], "structure": {"cell": {"a": 4.143, "c": 27.628}, "sites": [["Ca", "3a", 0, 0, 0], ["Pd", "3b", 0, 0, 0.5], ["Cu", "6c", 0, 0, 0.2322], ["Ga", "6c", 0, 0, 0.126], ["Ga", "6c", 0, 0, 0.4039]], "relaxed_in": "r²SCAN", "starting_structure": "a calculated one from the Alexandria database"}, "values": {"plasma_frequency_eV": 5.71, "rms_fermi_velocity_1e5_m_per_s": 8.35, "resistivity_times_mean_free_path_1e-16_ohm_m2": 13.2, "lowest_plasma_frequency_eV": 1.51, "highest_plasma_frequency_eV": 6.91, "resistivity_times_mean_free_path_along_best_axis_1e-16_ohm_m2": 9.16, "resistivity_times_mean_free_path_along_worst_axis_1e-16_ohm_m2": 112}, "ground_state": {"method": "r²SCAN", "program": "dft", "energy_above_hull_meV_per_atom": 100, "magnetic_order": "none"}, "notes_on_the_results": {"notes": ["The plasma frequency is 6.91 eV in the ab plane and 1.51 along c, with a root mean square of 5.71. On their own k-mesh, these sums have 0.31 states per eV and atom at the Fermi level.", "The resistivity times λ is 9.16 × 10⁻¹⁶ Ω m² in the ab plane and 112 along c, with a harmonic mean of 13.2."]}, "run_times": {"this_property": ["r²SCAN single point with band energies (8 atoms, 392 k-points, bands at 72 k-points): 24 s on 4 vCPUs (Intel Xeon).", "r²SCAN single point with band energies, 4 runs (8 atoms, 392 k-points): from 9 s (bands at 320 k-points) to 17 s (bands at 512 k-points) on 16 vCPUs, summing to 53 s.", "BoltzTraP2, band interpolation and Boltzmann transport, 3 runs (8 atoms, 6 bands): from 8 s (72 irreducible k-points) to 16 s (512 irreducible k-points) on 4 vCPUs (Intel Xeon), summing to 38 s.", "Together these used 18 vCPU-minutes."]}}